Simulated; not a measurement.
{"formula": "LiFe6Ge6", "space_group": "P6/mmm", "property": "magnetocrystalline anisotropy and orbital moments", "method": {"name": "r²SCAN with spin–orbit coupling, in the projected form, by second variation, summed by tetrahedra, without the spins' canting", "program": "dft", "known_error": "On 20 ferromagnetic metals in our tests, given their measured structures and orders, it had the measured easy direction for 16 and the anisotropy constant within a factor of two for 10, but another order can reverse its sign. r²SCAN has no unique form for spins that can tilt. On 60 random magnets with small cells, in the DFT code but with smearing, older PAW data and coarser k-meshes, the spin–orbit part in its multicollinear form, which we trust less, differed from the projected form's by a median of 21%, and had the other sign for 6."}, "notes": ["The anisotropy is for 0 K, and includes the dipolar energy. We haven't tested the orbital moments against measurements.", "The remaining notes are on the crystal's structure and ground state.", "r²SCAN can give a metal moments that are too large, or that the real one lacks, and can choose the wrong order."], "caution": "Some of these results are doubtful; see the notes after them.", "values": {"anisotropy_constant_MJ_per_m3": -0.45, "anisotropy_energy_meV_per_magnetic_atom": -0.083, "easy_plane_at_right_angles_to": "c", "direction_is_clear_of_the_k_point_error": true, "orbital_moments_μB": {"spins along c": {"Fe1": 0.055, "Fe2": 0.056, "Ge2": -0.002}, "spins along a": {"Fe1": 0.055, "Fe2": 0.055, "Ge2": 0.002}}}, "structure": {"cell": {"a": 8.71, "c": 8.076}, "sites": [["Li", "1a", 0, 0, 0], ["Li", "2d", "1/3", "2/3", 0.5], ["Fe", "6i", 0.5, 0, 0.2446], ["Fe", "12o", 0.1667, 0.3334, 0.2528], ["Ge", "2e", 0, 0, 0.3416], ["Ge", "4h", "1/3", "2/3", 0.1597], ["Ge", "6j", 0.3244, 0, 0], ["Ge", "6k", 0.3422, 0, 0.5]], "relaxed_in": "r²SCAN", "starting_structure": "a measured one from the Crystallography Open Database"}, "ground_state": {"method": "r²SCAN", "program": "dft", "energy_above_hull_meV_per_atom": 0, "magnetic_order": "antiferromagnetic"}, "notes_on_the_results": {"notes": ["In the calculated order, spins are parallel out to 2.52 Å, and opposed in all of the Fe1–Fe1 pairs at 3.95 Å and in all of the Fe2–Fe2 pairs at 3.99 Å. An element's sites are numbered as they come in the structure. The real crystal's pattern can be another.", "Spin–orbit coupling is added to the collinear state by second variation. In r²SCAN the spin moments within atomic spheres are Fe1 ±2.40, Fe2 ±2.41, Ge1 ±0.07, Ge2 ±0.07 μB.", "The spins lie in the plane at right angles to c. Along c they cost 0.083 meV per magnetic atom more, so K = −0.45 MJ/m³, to within about 0.04 from the k-points and how they are summed.", "In meV per magnetic atom, the energy along a less that along c is made of +0.035 from spin–orbit coupling in second variation with smearing, −0.014 from removing the smearing and −0.105 from the dipolar fields between the atoms (without a sample's shape). Half the change in each element's spin–orbit energy is Li +0.000, Fe +0.140, Ge −0.106. That splits what two elements cause together equally between them, and would add up to the first part if second order were exact.", "Orbital moments are means over a site's atoms, projected on orthogonalised (Löwdin) atomic orbitals, in second variation, and positive where parallel to the atom's spin.", "The elements' parts nearly cancel, so second variation may be far off a self-consistent result.", "The dipolar part is summed over the spin density of the run without spin–orbit coupling. It leaves out each atom's field on itself, taking an atom to be all the points that lie nearest to it.", "In its projected form, r²SCAN sees the spin density only along the direction that is being tested, so a tilt of the spins away from that direction has no exchange field. Symmetry lets the spins cant when they lie along some of these directions. The projected form leaves out the energy of that canting, which can exceed the whole anisotropy, and reverse its sign.", "The finest k-mesh has 1,000 points. The directions' energies are summed on it by tetrahedra, which have no smearing but converge more slowly with the k-mesh. The density, the spin and orbital moments and the elements' shares have a Gaussian smearing of 0.1 eV. The PAW data and the cutoff, of 561 eV, are the defaults of the DFT code."]}, "run_times": {"this_property": ["r²SCAN single point (39 atoms, 5×5×5 k-mesh, spin-polarised): 35 s on 16 vCPUs (Intel Xeon).", "NumPy and SciPy, dipolar sum over the spin density: 14 s on 16 vCPUs (Intel Xeon).", "r²SCAN single point with force-theorem magnetic anisotropy, continued from the converged state (39 atoms, 5×5×5 k-mesh, 10×10×10 k-mesh for the non-self-consistent bands, spin-polarised): 8.7 min on 16 vCPUs (Intel Xeon).", "Together these used 2.5 vCPU-hours."]}}